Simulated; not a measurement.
{"material": "MnSi on ZnO(000-1)", "family": "contacts to zinc oxide and gallium oxide", "design": {"semiconductor": "ZnO", "face": "(000-1)", "contact": "MnSi"}, "name": "MnSi on ZnO(000-1)", "semiconductor": "ZnO", "semiconductor_face": "(000-1)", "contact": "MnSi", "contact_structure": "FeSi type", "contact_space_group": "P2_13", "spin": "collinear, started from parallel moments", "terminating_element": null, "segregated_element": null, "method": "Periodic cells of alternating semiconductor and contact, each with two interfaces and its own orientation of the contact, which takes the strain. The learned potential PET-MAD chose each cell's endings and arrangement. Our DFT code then relaxed all but the semiconductor's middle in r²SCAN (PAW, 480 eV). A barrier joins r²SCAN's Fermi level to the bulk's HSE06 band edges through the electrostatic potential in that middle, with spin–orbit coupling in the valence edge. It is the named face's, and the interface energy is the mean of that face's and the opposite one's. The interface energy is against the bulk semiconductor and the strained contact, whose strain energy is r²SCAN's, at the chemical potentials given, which are in the middle of any range that is left free, and against the pure element for any added atoms. What any stress in that crystal adds to their difference is taken out. The comparison with measurements doesn't test that strain energy. The interface energy with no reservoir has each cell at the potentials that favour it least, of those that the two crystals allow. A relaxation has settled once its forces are under 0.12 eV/Å and the next step promises under 0.03 eV, or once they are under 0.35 eV/Å and two steps have gained under 0.03 eV.", "check_against_measurements": {"summary": "This method failed its comparison with measurements on such contacts. Against published electron barriers of 28 contacts on ZnO and β-Ga₂O₃, it was 0.57 eV off (root mean square), and 0.28 eV too low on average. The difference between two contacts was 0.75 eV off, which is worse than the 0.25 eV of predicting none, as it makes barriers vary with the metal far more than measured ones do. Compounds and interface energies are unchecked. That comparison came before the search was made to favour stoichiometric faces, and a rerun of most of its cases was still worse than predicting none. The calculated gaps of ZnO and β-Ga₂O₃ are only 2.50 and 4.19 eV, against a measured 3.35 (as quoted in Allen's thesis, University of Canterbury, 2008) and 4.88 (as quoted by Mock et al., Physical Review B 96, 245205, 2017), so hole barriers are probably too low. So these values are this method's, and aren't known to be a real contact's.", "properties": {}}, "notes": ["with one cell, the barrier is that of the arrangement found, and another search could give a different one", "on this polar face the barrier is rough, as the potential's slope in the semiconductor's middle is followed in a straight line to the face", "manganese's chemical potential is against its body-centred cubic crystal with parallel spins, and not the real α-Mn", "every interface is clean and at 0 K; the search lets the outer 3 to 4 Å of each crystal mix, which for a reactive metal can take up most or all of the contact, as that may be only 11 Å thick", "the search is short and can miss the lowest arrangement, and the barriers have no image lowering or band bending", "the k-mesh is shifted to leave out the zone's centre, so states at a band's very edge aren't sampled; a negative barrier means that the Fermi level lies in the band, and its size is rough", "VASP supplied the band edges' small steps from the k-mesh to the true extrema, and the spin–orbit shift", "in choosing the cells, any more or less O than a stoichiometric face has was priced at whichever end of the semiconductor's range of chemical potentials favours it least", "the search could add or remove outer atoms, so the element that meets the contact needn't be the one that usually ends this face"], "caution": "Some of these results are doubtful; see the notes after them.", "electron_barrier_eV": null, "hole_barrier_eV": null, "hse06_band_gap_eV": 2.5, "interface_energy_J_per_m2": 0.3, "interface_energy_with_no_reservoir_J_per_m2": 1.58, "values_are": "means over the cells", "cells_without_a_result": 0, "barrier_standard_error_eV": null, "barrier_standard_error_is": null, "chemical_potentials_against_the_elements_eV": {"Zn": -1.64, "O": -1.64, "Mn": -0.46, "Si": -0.46}, "cells": [{"contact_face": "(111)", "contact_strains_percent": [0.5, 0.5], "area_angstrom2": 36.3, "formula": "Mn19O40Si21Zn37", "electron_barrier_eV": null, "hole_barrier_eV": null, "interface_energy_J_per_m2": 0.3, "rough_electron_barrier_at_the_opposite_face_eV": null, "k_mesh": [6, 6, 1], "largest_force_eV_per_angstrom": 0.157, "relaxation_settled": true, "thickest_mixed_layer_angstrom": 0.0, "contact_atoms": 40, "contact_atoms_over_3.6_angstrom_from_the_semiconductors": 24, "structure_from_the_learned_potential": {"lattice_angstrom": [[6.478, 0.0, 0.0], [3.239, 5.61, 0.0], [-1.618, -2.819, 37.818]], "species": ["Si", "Mn", "Si", "Si", "Si", "Mn", "Mn", "Mn", "Si", "O", "Zn", "O", "O", "O", "O", "Zn", "Zn", "Zn", "Zn", "O", "O", "O", "Zn", "Zn", "Zn", "O", "O", "O", "Zn", "O", "Zn", "Zn", "Zn", "Zn", "O", "O", "O", "O", "Zn", "Zn", "Zn", "Zn", "O", "O", "O", "O", "Zn", "Zn", "Zn", "Zn", "O", "O", "O", "O", "Zn", "Zn", "Zn", "Zn", "O", "O", "O", "O", "Zn", "Zn", "Zn", "Zn", "O", "O", "O", "O", "Zn", "Zn", "Zn", "Zn", "O", "O", "O", "O", "Zn", "Zn", "Zn", "Zn", "O", "O", "O", "O", "Si", "Si", "Si", "Si", "Mn", "Mn", "Mn", "Si", "Mn", "Si", "Si", "Si", "Mn", "Mn", "Mn", "Si", "Mn", "Si", "Si", "Si", "Mn", "Mn", "Mn", "Si", "Mn", "Si", "Si", "Si", "Mn", "Mn", "Mn"], "cartesian_positions_angstrom": [[1.618, 2.817, -16.075], [4.858, 4.68, -15.594], [7.057, 5.202, -15.093], [6.548, 0.714, -15.094], [4.212, 2.518, -15.083], [6.574, 2.836, -14.233], [2.355, 1.481, -14.238], [2.406, 4.12, -14.235], [4.856, 4.685, -13.309], [1.621, 2.815, -13.064], [4.863, 0.933, -13.111], [2.455, 0.333, -12.624], [3.353, 4.784, -12.615], [5.531, 3.338, -12.616], [4.859, 0.944, -11.081], [8.098, 2.815, -11.006], [3.259, 5.511, -10.76], [3.135, 0.045, -10.768], [4.941, 2.885, -10.765], [1.516, 1.0, -10.124], [3.247, 3.632, -10.122], [6.577, 3.813, -10.123], [1.594, 0.976, -8.162], [3.225, 3.704, -8.16], [6.522, 3.753, -8.162], [4.885, 2.829, -7.541], [3.247, 5.584, -7.54], [3.211, 0.019, -7.542], [4.86, 0.94, -7.789], [8.098, 2.812, -7.491], [0.019, -0.016, -5.504], [1.62, 2.808, -5.513], [3.215, -0.004, -5.505], [4.866, 2.831, -5.505], [4.859, 0.938, -4.966], [6.482, 3.749, -4.922], [1.614, 0.939, -4.922], [3.242, 3.737, -4.922], [4.858, 0.935, -2.929], [6.478, 3.74, -2.929], [1.619, 0.935, -2.929], [3.239, 3.74, -2.929], [0.0, 0.0, -2.296], [1.619, 2.805, -2.296], [3.239, 0.0, -2.296], [4.858, 2.805, -2.296], [0.0, 0.0, -0.316], [1.619, 2.805, -0.316], [3.239, 0.0, -0.316], [4.858, 2.805, -0.316], [4.858, 0.935, 0.316], [6.478, 3.74, 0.316], [1.619, 0.935, 0.316], [3.239, 3.74, 0.316], [4.858, 0.935, 2.296], [6.478, 3.74, 2.296], [1.619, 0.935, 2.296], [3.239, 3.74, 2.296], [0.0, 0.0, 2.929], [1.619, 2.805, 2.929], [3.239, 0.0, 2.929], [4.858, 2.805, 2.929], [-0.001, -0.004, 4.876], [1.605, 2.793, 4.888], [3.251, -0.011, 4.888], [4.857, 2.817, 4.888], [4.868, 0.942, 5.547], [6.477, 3.737, 5.58], [1.622, 0.917, 5.548], [3.223, 3.741, 5.547], [1.63, 0.871, 7.487], [4.899, 0.969, 7.486], [3.18, 3.75, 7.486], [6.477, 3.733, 7.542], [4.804, 2.837, 8.163], [3.295, 0.02, 8.164], [1.612, 2.735, 8.166], [3.237, 5.603, 8.256], [4.637, 2.978, 10.084], [3.509, 0.09, 10.084], [1.571, 2.512, 10.086], [3.239, 5.6, 10.206], [6.478, 3.73, 10.401], [4.997, 1.19, 10.895], [1.78, 0.674, 10.896], [2.943, 3.716, 10.896], [6.479, 3.732, 12.089], [5.089, 1.525, 12.674], [2.024, 0.431, 12.674], [2.609, 3.633, 12.675], [7.362, 5.165, 13.535], [4.798, 3.781, 13.535], [7.276, 2.253, 13.536], [3.242, 5.603, 14.067], [3.24, 1.863, 14.374], [8.118, 3.504, 15.285], [5.857, 5.268, 15.286], [5.464, 2.431, 15.284], [0.882, 1.294, 15.928], [3.928, 4.191, 15.927], [4.913, 0.106, 15.927], [3.241, 1.864, 16.711], [6.479, 3.734, 17.099], [8.686, 4.3, 17.746], [4.885, 5.358, 17.748], [5.866, 1.541, 17.748], [3.978, 0.427, 18.438], [4.117, 3.22, 18.438], [1.626, 1.942, 18.438], [6.479, 3.736, 19.333], [3.239, 5.604, 19.556], [2.236, 0.583, 20.251], [4.852, 1.635, 20.248], [2.632, 3.376, 20.251], [7.209, 2.277, 20.99], [7.376, 5.096, 20.995], [4.85, 3.831, 20.994]]}, "structure_relaxed_in_r2scan": {"lattice_angstrom": [[6.478, 0.0, 0.0], [3.239, 5.61, 0.0], [-1.616, -2.826, 38.226]], "species": ["Si", "Mn", "Si", "Si", "Si", "Mn", "Mn", "Mn", "Si", "O", "Zn", "O", "O", "O", "O", "Zn", "Zn", "Zn", "Zn", "O", "O", "O", "Zn", "Zn", "Zn", "O", "O", "O", "Zn", "O", "Zn", "Zn", "Zn", "Zn", "O", "O", "O", "O", "Zn", "Zn", "Zn", "Zn", "O", "O", "O", "O", "Zn", "Zn", "Zn", "Zn", "O", "O", "O", "O", "Zn", "Zn", "Zn", "Zn", "O", "O", "O", "O", "Zn", "Zn", "Zn", "Zn", "O", "O", "O", "O", "Zn", "Zn", "Zn", "Zn", "O", "O", "O", "O", "Zn", "Zn", "Zn", "Zn", "O", "O", "O", "O", "Si", "Si", "Si", "Si", "Mn", "Mn", "Mn", "Si", "Mn", "Si", "Si", "Si", "Mn", "Mn", "Mn", "Si", "Mn", "Si", "Si", "Si", "Mn", "Mn", "Mn", "Si", "Mn", "Si", "Si", "Si", "Mn", "Mn", "Mn"], "cartesian_positions_angstrom": [[1.616, 2.803, -16.159], [4.854, 4.681, -15.7], [7.08, 5.198, -15.244], [6.532, 0.739, -15.256], [4.203, 2.496, -15.238], [6.531, 2.888, -14.295], [2.343, 1.416, -14.285], [2.471, 4.131, -14.308], [4.852, 4.684, -13.327], [1.615, 2.81, -13.009], [4.874, 0.927, -13.102], [2.635, 0.196, -12.647], [3.367, 5.012, -12.652], [5.32, 3.242, -12.648], [4.859, 0.939, -11.027], [8.098, 2.81, -11.05], [3.27, 5.522, -10.744], [3.145, 0.025, -10.746], [4.926, 2.881, -10.747], [1.539, 1.001, -10.127], [3.228, 3.644, -10.128], [6.572, 3.783, -10.126], [1.596, 0.981, -8.177], [3.216, 3.701, -8.177], [6.529, 3.744, -8.177], [4.882, 2.823, -7.545], [3.242, 5.587, -7.545], [3.218, 0.016, -7.545], [4.86, 0.939, -7.847], [8.099, 2.808, -7.474], [0.016, -0.015, -5.524], [1.621, 2.807, -5.51], [3.218, -0.003, -5.524], [4.866, 2.829, -5.524], [4.859, 0.937, -4.95], [6.478, 3.748, -4.911], [1.614, 0.933, -4.91], [3.245, 3.738, -4.91], [4.858, 0.935, -2.929], [6.478, 3.74, -2.929], [1.619, 0.935, -2.929], [3.239, 3.74, -2.929], [0.0, 0.0, -2.296], [1.619, 2.805, -2.296], [3.239, 0.0, -2.296], [4.858, 2.805, -2.296], [0.0, 0.0, -0.316], [1.619, 2.805, -0.316], [3.239, 0.0, -0.316], [4.858, 2.805, -0.316], [4.858, 0.935, 0.316], [6.478, 3.74, 0.316], [1.619, 0.935, 0.316], [3.239, 3.74, 0.316], [4.858, 0.935, 2.296], [6.478, 3.74, 2.296], [1.619, 0.935, 2.296], [3.239, 3.74, 2.296], [0.0, 0.0, 2.929], [1.619, 2.805, 2.929], [3.239, 0.0, 2.929], [4.858, 2.805, 2.929], [-0.001, -0.002, 4.881], [1.606, 2.792, 4.896], [3.254, -0.008, 4.896], [4.855, 2.82, 4.896], [4.87, 0.944, 5.537], [6.476, 3.738, 5.567], [1.621, 0.916, 5.538], [3.221, 3.743, 5.537], [1.629, 0.868, 7.484], [4.91, 0.972, 7.482], [3.179, 3.762, 7.482], [6.479, 3.738, 7.534], [4.805, 2.842, 8.14], [3.301, 0.026, 8.145], [1.614, 2.736, 8.144], [3.24, 5.608, 8.264], [4.638, 2.965, 10.061], [3.49, 0.101, 10.066], [1.582, 2.528, 10.065], [3.236, 5.606, 10.229], [6.474, 3.734, 10.377], [4.982, 1.182, 10.88], [1.771, 0.696, 10.879], [2.958, 3.717, 10.877], [6.475, 3.733, 12.067], [5.088, 1.524, 12.682], [2.012, 0.436, 12.679], [2.617, 3.638, 12.678], [7.373, 5.135, 13.551], [4.816, 3.803, 13.55], [7.248, 2.263, 13.556], [3.242, 5.606, 14.06], [3.233, 1.861, 14.381], [8.081, 3.514, 15.329], [5.867, 5.24, 15.329], [5.475, 2.455, 15.327], [0.91, 1.317, 16.014], [3.924, 4.17, 16.018], [4.881, 0.13, 16.017], [3.245, 1.868, 16.824], [6.477, 3.729, 17.23], [8.701, 4.306, 17.876], [4.868, 5.374, 17.876], [5.863, 1.517, 17.877], [3.956, 0.415, 18.642], [4.137, 3.216, 18.649], [1.626, 1.962, 18.65], [6.483, 3.733, 19.521], [3.239, 5.598, 19.784], [2.257, 0.59, 20.526], [4.832, 1.638, 20.524], [2.636, 3.356, 20.528], [7.188, 2.26, 21.247], [7.396, 5.08, 21.255], [4.866, 3.846, 21.258]]}}], "notes_on_the_results": {"why_null": "Values of electron_barrier_eV, hole_barrier_eV, barrier_standard_error_eV, barrier_standard_error_is and rough_electron_barrier_at_the_opposite_face_eV that aren't known to be sound are left out.", "notes": ["in cell 1 the two interfaces together hold much more O than the semiconductor's formula gives, as the search could add and remove atoms; a real contact with less O to draw on could have another barrier", "the search could add or remove atoms at the chemical potentials given, as if from a reservoir, and the interface energy includes what that gained; had the two crystals been their only source, with pure elements left over, the same cells would give 1.58 J/m², or less if those elements reacted in turn", "the learned potential has no spin; in r²SCAN the moments were started parallel, and some may have turned over; no other start was tried, though another order may lie lower, and the real crystal may be antiferromagnetic or nonmagnetic"]}, "run_times": ["structure search with the learned potential PET-MAD (117 atoms): 854 s on 16 vCPUs (AMD EPYC).", "r²SCAN relaxation in our DFT code (117 atoms): 358 s on 16 vCPUs (AMD EPYC).", "r²SCAN single point in our DFT code (117 atoms): 4,994 s on 16 vCPUs (AMD EPYC).", "r²SCAN relaxation of the bulk contact, strained and unstrained, in our DFT code (8 atoms): 118 s on 4 vCPUs (AMD EPYC)."]}